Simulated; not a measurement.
{"formula": "Be2SeS", "space_group": "I-42d", "property": "self-trapping of a carrier as a small polaron", "of": {"carrier": "electron"}, "method": {"name": "r²SCAN supercell at one k-point, searched from several distortions in PBEsol, with the carrier's self-interaction avoided by taking its energy from an orbital of the distorted, neutral cell and its forces from a run with a twentieth of it", "program": "VASP 6.6.1, with our DFT code for the permittivities", "known_error": "In 34 cases in oxides and halides, of which only three were free holes, it agreed with measurement on whether a carrier traps itself."}, "notes": ["A starting distortion around a single atom was calculated for Be, and for no other element.", "The remaining notes are on the crystal's structure and ground state.", "The gap in r²SCAN is typically 20 to 30% too narrow, by our tests."], "structure": {"cell": {"a": 5.015, "c": 10.022}, "sites": [["Be", "8d", 0.268, 0.25, 0.125], ["Se", "4a", 0, 0, 0], ["S", "4b", 0, 0, 0.5]], "relaxed_in": "r²SCAN", "starting_structure": "a calculated one from the Alexandria database"}, "values": {"trapping_energy_eV": 0.0}, "ground_state": {"method": "r²SCAN", "program": "our DFT code", "energy_above_hull_meV_per_atom": 10, "magnetic_order": "none"}, "notes_on_the_results": {"notes": ["The supercell has 64 atoms, and its images lie 10.0 Å apart. In that cell, at one mean-value k-point, away from Γ, VASP relaxed two starting distortions with PBEsol, in which none bound the electron, and then the likeliest of them with r²SCAN. In r²SCAN, at that k-point, the undistorted cell's lowest empty orbital is 59% on Be, 30% on Se and 11% on S, counting only what lies within spheres about the atoms, which would miss much of it if it is s-like.", "No self-trapped electron was found. From the likeliest starting structure it spread too far to count as localised in both functionals, even when the forces that it exerts on the atoms were artificially increased. So the trapping energy is given as 0. A large polaron, wider than the cell, isn't ruled out."]}, "run_times": {"this_property": ["Our DFT code, r²SCAN single point (8 atoms, 75 k-points): 5 s on 4 vCPUs (Intel Xeon).", "Our DFT code, r²SCAN DFPT Γ-point phonons, permittivity and Born charges with their ground state (8 atoms, 75 k-points, further k-points of its own for the field's response): 25 s on 4 vCPUs (AMD EPYC)."]}}